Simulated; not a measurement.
{"material": "amorphous Hf₆₇Si₂₇Ti₆ oxide", "nominal_atomic_percent": {"Hf": 22.33, "O": 66.67, "Si": 9.0, "Ti": 2.0}, "how_its_cells_were_made": "The learned potential PET-MAD-S 1.6 cooled 6 melts of about 100 atoms (starting temperature 4300 to 4500 K) at 94 to 99 K/ps, with its pressure corrected to DFT's, to 45% of their starting temperature, and then to 300 K in a few ps. VASP, in r²SCAN+rVV10 without spin, then relaxed each glass's atoms and volume at 0 K. Springs kept the hot anions from pairing. So fast a quench leaves more disorder than a real glass has, and the composition may really crystallise or unmix.", "cell": "Number 1 of 6. One cell's values scatter about the glass's.", "atoms_in_the_cell": {"Hf": 22, "O": 66, "Si": 9, "Ti": 2}, "structure": {"method": "A learned potential's quench, last relaxed in r²SCAN+rVV10 by our DFT code.", "cubic_cell_side_angstrom": 10.816, "positions_angstrom": {"Hf": [[6.45, 9.15, 7.23], [10.05, 2.42, 5.88], [4.78, 6.85, 10.5], [2.13, 6.05, 4.35], [2.01, 9.59, 10.18], [0.01, 8.52, 7.37], [3.79, 0.47, 7.31], [2.0, 5.26, 10.3], [1.52, 2.26, 8.9], [4.88, 2.96, 9.5], [3.91, 4.02, 6.26], [7.24, 1.1, 5.63], [8.79, 6.12, 5.92], [3.57, 7.73, 7.51], [3.81, 8.96, 4.5], [7.2, 4.48, 0.38], [5.19, 10.16, 10.34], [6.2, 5.82, 7.64], [9.55, 2.07, 0.33], [4.22, 4.25, 2.18], [0.82, 2.82, 2.75], [6.3, 1.73, 2.2]], "O": [[9.2, 3.58, 9.76], [7.87, 9.91, 6.0], [3.33, 0.16, 0.47], [0.63, 4.98, 3.62], [8.03, 4.83, 7.76], [10.71, 9.81, 3.44], [10.23, 7.48, 2.06], [4.38, 9.58, 8.22], [3.19, 6.34, 9.11], [6.16, 3.82, 3.14], [8.03, 3.02, 4.9], [10.24, 1.2, 2.1], [9.23, 0.83, 4.98], [0.75, 2.5, 4.64], [5.44, 7.49, 8.52], [8.3, 2.2, 7.36], [10.16, 4.46, 6.25], [7.63, 7.86, 2.53], [2.4, 3.63, 1.96], [9.73, 7.93, 5.57], [2.16, 0.34, 8.81], [0.67, 5.6, 1.05], [3.83, 10.12, 2.89], [6.18, 5.52, 9.77], [8.91, 5.69, 3.94], [7.79, 2.71, 1.22], [0.96, 4.45, 8.63], [10.67, 6.49, 7.43], [4.25, 1.9, 2.4], [7.03, 9.72, 9.24], [5.91, 5.96, 1.55], [9.62, 9.21, 8.71], [8.59, 5.94, 0.99], [9.96, 3.65, 1.94], [4.35, 5.96, 6.66], [1.89, 5.04, 6.23], [1.79, 0.86, 2.54], [6.14, 0.32, 0.89], [6.64, 0.75, 3.81], [7.51, 7.32, 7.0], [3.12, 2.47, 7.34], [3.66, 4.83, 4.15], [3.73, 8.65, 10.42], [5.37, 3.46, 0.65], [5.03, 8.47, 6.02], [0.13, 10.11, 6.22], [6.92, 3.08, 9.5], [2.5, 7.69, 5.52], [0.19, 2.08, 7.52], [1.94, 7.31, 2.74], [2.97, 3.51, 9.91], [0.72, 9.96, 0.87], [8.97, 0.37, 10.35], [0.65, 2.22, 10.67], [4.85, 1.06, 9.23], [5.81, 8.31, 0.75], [8.67, 8.6, 0.19], [5.04, 7.72, 3.36], [5.77, 0.35, 6.77], [3.21, 10.47, 5.66], [5.48, 2.99, 5.44], [1.79, 8.56, 8.24], [3.54, 5.66, 0.78], [6.81, 5.3, 5.49], [5.19, 3.98, 7.82], [1.37, 7.65, 10.79]], "Si": [[8.73, 7.54, 1.38], [3.36, 0.56, 2.06], [0.56, 5.05, 7.19], [6.06, 7.51, 2.18], [8.57, 9.72, 9.84], [0.41, 10.73, 2.24], [8.17, 3.36, 8.48], [6.67, 3.88, 4.7], [0.95, 7.17, 1.45]], "Ti": [[9.97, 5.33, 2.55], [9.69, 9.82, 5.02]]}}, "density": {"method": "The volume that VASP's r²SCAN+rVV10 gave after the learned potential's quench.", "known_error": "It was 4% from the measured density (root mean square) in 45 oxide glasses and dense films.", "g_per_cm3": 7.0}, "thermal_conductivity": {"method": "Calculated by the harmonic theory of Allen and Feldman, in r²SCAN+rVV10 without spin, by our plane-wave PAW DFT code. That relaxed the cell's atoms again at its volume, to 0.003 eV/Å, and found its force constants by perturbation theory, at 500 eV and Γ. They were interpolated to 4×4×4 wavevectors, with the long-ranged forces of the Born charges. A mode's diffusivity sums its couplings to the others by the heat flux, and we gave that sum's delta function a Gaussian's standard deviation of 1.2 meV, which is four spacings of the lower half of the modes. The modes have Bose–Einstein statistics, and the structure is frozen at every temperature. Anharmonicity, the long free paths of sound waves, any electrons' heat and a film's interfaces are left out.", "known_error": "It usually reads low, and it failed its check on films. For about 55 bulk oxide glasses at room temperature, it gave a median 0.8 of the measured value, and 0.65 to 1.1 for eight in ten. About a quarter of those were measured as diffusivities, which we multiplied by our own heat capacities. For 19 oxide and nitride films the median was 0.8 too, but that range was 0.5 to 1.6, and it predicted the changes between one laboratory's films no better than assuming none. In–Zn and In–Ga–Zn oxides read 0.45 to 0.75, and no oxide of Hf or Zr could be checked. Other temperatures are nearly unchecked, and the cold values can be much lower still, as Si₃N₄'s was at 100 K.", "at_300_k_w_per_m_k": 0.689, "along_x_y_and_z_at_300_k_w_per_m_k": [0.68, 0.698, 0.689], "by_temperature_w_per_m_k": {"100 K": 0.347, "150 K": 0.472, "200 K": 0.565, "250 K": 0.636, "300 K": 0.689, "400 K": 0.759, "500 K": 0.801, "600 K": 0.827}}, "dielectric_response": {"method": "Perturbation theory in r²SCAN+rVV10 by our DFT code, on a shifted 2×2×2 mesh, with the ions' part from the harmonic modes at Γ. One soft mode can dominate that part in a cell.", "known_error": "These weren't themselves checked against measurements. In 356 oxide cells both constants were a median 2% above those of a method in VASP, whose static constant erred by about 25% against measured oxides. That one was 1.6 to 1.8 times too high for five of nine films with much La or Zr, and only 0.4 to 0.6 of the four highest measured constants, those of Nb₂O₅, SrTa₂O₆, LaLuO₃ and a bismuth borate.", "electronic_dielectric_constant": 3.73, "static_dielectric_constant": 15.6, "mean_born_charges_e": {"Hf": 4.88, "O": -2.25, "Si": 3.57, "Ti": 4.57}}, "run_times": ["r²SCAN+rVV10 relaxation, perturbation theory with a field and Allen–Feldman sums in our DFT code (99 atoms): 768 s on 16 vCPUs (AMD EPYC)."]}